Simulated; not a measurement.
{"series": "F on the dangling bonds in a stack of SiO₂ on strained Si₀.₇₅Ge₀.₂₅(110)", "what_changes": "the site", "about": "These values are gathered from the members' own records, and the series may have further members that aren't given here. A pair of members is compared in the methods that have both. The methods disagree on it if two put it in opposite orders, each by more than any stated margin, and it's otherwise too close to tell if one is within that margin. Signs are counted likewise. A percentage is null where the mean size is within the margin. Agreement between methods doesn't show that they're right.", "quantities": [{"quantity": "the binding energy against the free atoms or radicals, in eV, with the Fermi level at mid-gap in Si₀.₇₅Ge₀.₂₅", "methods_and_checks": ["Plane-wave PAW DFT, with waves that fade out about a cutoff of 510 eV and end at 561, the one k-point (¼, ¼, ¼) and 0.01 eV of Gaussian smearing. The meta-GGA r²SCAN and the screened hybrid HSE06 each relaxed all the atoms, at a fixed lattice. The learned potential PET-MAD proposed the forms. Each defect is in its lowest held charge, and a group such as OH is whole unless a note says otherwise. A layer's band edges are calculated apart, in the same functional on a k-mesh, and lined up by the potential at its inner atoms. They are the bulk material's, and lack a thin layer's confinement, though a monolayer's are those of the lone sheet. A crystal's have r²SCAN's shift from spin–orbit coupling, which nothing else has, and a glass's lie in the tails of its bands. Against 10 measured activation energies of H₂'s reaction with dangling bonds and of the H's loss, with zero-point terms, HSE06 was 0.35 eV off on average (16% of their size). That missed our marks, but beat predicting no change between like cases. The others' mean misses were: HISS 0.36 eV (17%), r²SCAN 0.39 eV (18%). At the Si and Ge of a channel, its barriers counted from H₂ in the gas were on average 0.33 eV too low (21%), and its energies to free an H atom 0.48 eV too high (18%). Some of the measured barriers count from H₂ dissolved in the oxide, which could move that first error by 0.1 eV (6%) either way. Those are all in Si, SiGe, SiC or SiO₂, and no other material's, passivant's or step's energy was checked. r²SCAN's anharmonic X–H stretches were on average 2.6% from 12 measured ones, some of them on free surfaces. That failed our check, as it did no better between like cases than predicting no change. Against 10 measured levels of dangling bonds at Si and SiC under SiO₂, HSE06 was 0.58 eV off on average (28% of the gap). That failed our check, as it did no better between like cases than predicting no change. On Si its +1/0 levels were on average 0.31 eV too low (28%), and its 0/−1 levels 0.13 eV too high (12%). On SiC those of a C adatom over a second-layer C, which may not be the measured centre, were 2.01 eV too high (62%). Against 46 measured levels of main-group defects in bulk crystals, placed in the middle of such stacks' channels, HSE06 gave a value for 43, and was 0.13 eV off on average (7% of the gap). That missed our marks, but beat predicting no change between like cases. Against 24 measured levels of transition metals placed likewise, HSE06 was 0.18 eV off on average (13% of the gap). That passed our check. Against 9 measured levels in insulators, which are less surely assigned, HSE06 gave a value for 7, and was 0.54 eV off on average (8% of the insulator's calculated gap), mostly too low. That missed our marks, but beat predicting no change between like cases. Against 36 measured valence offsets at insulators, HSE06 was 0.73 eV off on average (36% of their size), mostly too low. That missed our marks, but beat predicting no change between like cases. HSE06's isotropic hyperfine couplings were a median of 22% from 9 measured ones. That missed our marks, but beat predicting no change between like cases."], "members": [{"member": "a dangling bond on Si, backed by three O, at H127, 4.3 Å into the amorphous SiO₂ from interface 2, strained Si₀.₇₅Ge₀.₂₅(110) under SiO₂", "note": "At mid-gap HSE06 has the charge +1 when bare, and 0 with the passivant. The stack was built round an H atom at this site, so a larger passivant may have less room than one that was there as the insulator grew. Bare: In r²SCAN the search found a lower electronic state for charge −1, whose energy is given without a relaxation of its own.", "HSE06": 6.79, "HISS": 6.86, "r²SCAN": 7.02}, {"member": "a dangling bond on Si, backed by three Si (a centre of the Pb family), at H121, 1.0 Å into the Si₀.₇₅Ge₀.₂₅ from interface 1, strained Si₀.₇₅Ge₀.₂₅(110) under SiO₂", "note": "The stack was built round an H atom at this site, so a larger passivant may have less room than one that was there as the insulator grew.", "HSE06": 5.61, "HISS": 5.72, "r²SCAN": 5.75}, {"member": "a dangling bond on Si, backed by three Si (a centre of the Pb family), at H124, 0.8 Å into the Si₀.₇₅Ge₀.₂₅ from interface 2, strained Si₀.₇₅Ge₀.₂₅(110) under SiO₂", "note": "The stack was built round an H atom at this site, so a larger passivant may have less room than one that was there as the insulator grew.", "HSE06": 5.34, "HISS": 5.46, "r²SCAN": 5.51}, {"member": "a dangling bond on Si, backed by two O and one Si, at H123, 1.4 Å into the amorphous SiO₂ from interface 1, strained Si₀.₇₅Ge₀.₂₅(110) under SiO₂", "note": "The stack was built round an H atom at this site, so a larger passivant may have less room than one that was there as the insulator grew.", "HSE06": 6.52, "HISS": 6.68, "r²SCAN": 6.69}, {"member": "a dangling bond on Si, backed by two Si and one Ge, at H125, 0.9 Å into the Si₀.₇₅Ge₀.₂₅ from interface 2, strained Si₀.₇₅Ge₀.₂₅(110) under SiO₂", "note": "The stack was built round an H atom at this site, so a larger passivant may have less room than one that was there as the insulator grew.", "HSE06": 5.3, "HISS": 5.43, "r²SCAN": 5.5}], "agreement": {"margin": 0.05, "all methods": {"on_each_member's_sign": {"agree": 5, "disagree": 0}, "on_each_pair's_order": {"agree": 9, "disagree": 0, "too_close_to_tell": 1}}, "HISS against HSE06": {"on_each_member's_sign": {"agree": 5, "disagree": 0}, "on_each_pair's_order": {"agree": 9, "disagree": 0, "too_close_to_tell": 1}, "mean_difference": 0.118, "mean_absolute_difference_as_percent_of_the_mean_size": 2.0, "mean_absolute_difference_in_changes_between_members_as_percent_of_their_mean_size": 4.8}, "r²SCAN against HSE06": {"on_each_member's_sign": {"agree": 5, "disagree": 0}, "on_each_pair's_order": {"agree": 9, "disagree": 0, "too_close_to_tell": 1}, "mean_difference": 0.182, "mean_absolute_difference_as_percent_of_the_mean_size": 3.1, "mean_absolute_difference_in_changes_between_members_as_percent_of_their_mean_size": 5.0}}}, {"quantity": "the energy that passivation takes up, in eV, with atoms exchanged with their elements and the Fermi level at mid-gap in Si₀.₇₅Ge₀.₂₅", "methods_and_checks": ["Plane-wave PAW DFT, with waves that fade out about a cutoff of 510 eV and end at 561, the one k-point (¼, ¼, ¼) and 0.01 eV of Gaussian smearing. The meta-GGA r²SCAN and the screened hybrid HSE06 each relaxed all the atoms, at a fixed lattice. The learned potential PET-MAD proposed the forms. Each defect is in its lowest held charge, and a group such as OH is whole unless a note says otherwise. A layer's band edges are calculated apart, in the same functional on a k-mesh, and lined up by the potential at its inner atoms. They are the bulk material's, and lack a thin layer's confinement, though a monolayer's are those of the lone sheet. A crystal's have r²SCAN's shift from spin–orbit coupling, which nothing else has, and a glass's lie in the tails of its bands. Against 10 measured activation energies of H₂'s reaction with dangling bonds and of the H's loss, with zero-point terms, HSE06 was 0.35 eV off on average (16% of their size). That missed our marks, but beat predicting no change between like cases. The others' mean misses were: HISS 0.36 eV (17%), r²SCAN 0.39 eV (18%). At the Si and Ge of a channel, its barriers counted from H₂ in the gas were on average 0.33 eV too low (21%), and its energies to free an H atom 0.48 eV too high (18%). Some of the measured barriers count from H₂ dissolved in the oxide, which could move that first error by 0.1 eV (6%) either way. Those are all in Si, SiGe, SiC or SiO₂, and no other material's, passivant's or step's energy was checked. r²SCAN's anharmonic X–H stretches were on average 2.6% from 12 measured ones, some of them on free surfaces. That failed our check, as it did no better between like cases than predicting no change. Against 10 measured levels of dangling bonds at Si and SiC under SiO₂, HSE06 was 0.58 eV off on average (28% of the gap). That failed our check, as it did no better between like cases than predicting no change. On Si its +1/0 levels were on average 0.31 eV too low (28%), and its 0/−1 levels 0.13 eV too high (12%). On SiC those of a C adatom over a second-layer C, which may not be the measured centre, were 2.01 eV too high (62%). Against 46 measured levels of main-group defects in bulk crystals, placed in the middle of such stacks' channels, HSE06 gave a value for 43, and was 0.13 eV off on average (7% of the gap). That missed our marks, but beat predicting no change between like cases. Against 24 measured levels of transition metals placed likewise, HSE06 was 0.18 eV off on average (13% of the gap). That passed our check. Against 9 measured levels in insulators, which are less surely assigned, HSE06 gave a value for 7, and was 0.54 eV off on average (8% of the insulator's calculated gap), mostly too low. That missed our marks, but beat predicting no change between like cases. Against 36 measured valence offsets at insulators, HSE06 was 0.73 eV off on average (36% of their size), mostly too low. That missed our marks, but beat predicting no change between like cases. HSE06's isotropic hyperfine couplings were a median of 22% from 9 measured ones. That missed our marks, but beat predicting no change between like cases."], "members": [{"member": "a dangling bond on Si, backed by three O, at H127, 4.3 Å into the amorphous SiO₂ from interface 2, strained Si₀.₇₅Ge₀.₂₅(110) under SiO₂", "note": "At mid-gap HSE06 has the charge +1 when bare, and 0 with the passivant. The stack was built round an H atom at this site, so a larger passivant may have less room than one that was there as the insulator grew. Bare: In r²SCAN the search found a lower electronic state for charge −1, whose energy is given without a relaxation of its own.", "HSE06": -6.01, "HISS": -6.22, "r²SCAN": -6.17}, {"member": "a dangling bond on Si, backed by three Si (a centre of the Pb family), at H121, 1.0 Å into the Si₀.₇₅Ge₀.₂₅ from interface 1, strained Si₀.₇₅Ge₀.₂₅(110) under SiO₂", "note": "The stack was built round an H atom at this site, so a larger passivant may have less room than one that was there as the insulator grew.", "HSE06": -4.84, "HISS": -5.07, "r²SCAN": -4.9}, {"member": "a dangling bond on Si, backed by three Si (a centre of the Pb family), at H124, 0.8 Å into the Si₀.₇₅Ge₀.₂₅ from interface 2, strained Si₀.₇₅Ge₀.₂₅(110) under SiO₂", "note": "The stack was built round an H atom at this site, so a larger passivant may have less room than one that was there as the insulator grew.", "HSE06": -4.57, "HISS": -4.82, "r²SCAN": -4.66}, {"member": "a dangling bond on Si, backed by two O and one Si, at H123, 1.4 Å into the amorphous SiO₂ from interface 1, strained Si₀.₇₅Ge₀.₂₅(110) under SiO₂", "note": "The stack was built round an H atom at this site, so a larger passivant may have less room than one that was there as the insulator grew.", "HSE06": -5.74, "HISS": -6.03, "r²SCAN": -5.83}, {"member": "a dangling bond on Si, backed by two Si and one Ge, at H125, 0.9 Å into the Si₀.₇₅Ge₀.₂₅ from interface 2, strained Si₀.₇₅Ge₀.₂₅(110) under SiO₂", "note": "The stack was built round an H atom at this site, so a larger passivant may have less room than one that was there as the insulator grew.", "HSE06": -4.52, "HISS": -4.78, "r²SCAN": -4.65}], "agreement": {"margin": 0.05, "all methods": {"on_each_member's_sign": {"agree": 5, "disagree": 0}, "on_each_pair's_order": {"agree": 9, "disagree": 0, "too_close_to_tell": 1}}, "HISS against HSE06": {"on_each_member's_sign": {"agree": 5, "disagree": 0}, "on_each_pair's_order": {"agree": 9, "disagree": 0, "too_close_to_tell": 1}, "mean_difference": -0.248, "mean_absolute_difference_as_percent_of_the_mean_size": 4.8, "mean_absolute_difference_in_changes_between_members_as_percent_of_their_mean_size": 4.6}, "r²SCAN against HSE06": {"on_each_member's_sign": {"agree": 5, "disagree": 0}, "on_each_pair's_order": {"agree": 9, "disagree": 0, "too_close_to_tell": 1}, "mean_difference": -0.106, "mean_absolute_difference_as_percent_of_the_mean_size": 2.1, "mean_absolute_difference_in_changes_between_members_as_percent_of_their_mean_size": 5.8}}}]}